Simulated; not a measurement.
{"formula": "La2RhIn3", "space_group": "Pmm2", "property": "Bader charges", "method": {"name": "r²SCAN, with Bader's analysis of the density", "program": "our DFT code", "known_error": "In our tests on over 100 crystals, our DFT code's and VASP's mean charges of an element differed by 0.01 e in the median, and by about 0.3 e at most, in perchlorates, where our DFT code's match a calculation with all the electrons."}, "notes": ["Sites are numbered by element in the order of the structure's list, and are given only where an element's atoms differ by 0.05 e or more.", "A Bader charge is not an oxidation state: in a salt it's usually smaller, and in an alloy it also counts how the atoms share the space.", "Our own script averages the atoms' charges, and gives any maximum of the density on a bond between two like atoms of a non-metal or metalloid to those atoms.", "Electrons between the atoms, as in an electride, count as an atom's unless the density has a maximum there."], "values": {"mean_charges_e": {"La": 1.42, "Rh": -1.25, "In": -0.53}, "charges_of_unlike_sites_e": {"La1": 1.39, "La2": 1.45, "In1": -0.48, "In2": -0.49, "In3": -0.62}, "mean_basin_volumes_Å3": {"La": 24.1, "Rh": 26.2, "In": 29.1}}, "structure": {"cell": {"a": 3.936, "b": 4.89, "c": 8.398}, "sites": [["La", "1a", 0, 0, 0], ["La", "1b", 0, 0.5, 0.4312], ["Rh", "1c", 0.5, 0, 0.2715], ["In", "1c", 0.5, 0, 0.6024], ["In", "1d", 0.5, 0.5, 0.1268], ["In", "1d", 0.5, 0.5, 0.785]], "relaxed_in": "r²SCAN", "starting_structure": "a calculated one from the Alexandria database"}, "ground_state": {"method": "r²SCAN", "program": "our DFT code", "energy_above_hull_meV_per_atom": 83, "magnetic_order": "none"}, "run_times": {"this_property": ["Our DFT code, r²SCAN single point with Bader charges (6 atoms, 550 k-points): 33 s on 4 vCPUs (AMD EPYC)."]}}